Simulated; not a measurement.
{"formula": "SrCaSi", "space_group": "Pnma", "property": "point defect", "of": {"defect": "N on Si's site"}, "method": {"name": "HSE06 supercell at one k-point, with the atoms held where r²SCAN left them after a search in PBEsol, and corrected for its size", "program": "VASP 6.6.1, with our DFT code for the band gap and the permittivities, and pydefect 0.10.1 for the correction", "known_error": "Twenty donors' levels were 0.13 eV from measured ones on average, but the eight deeper than 0.1 eV were 0.3 off and the worst 1.2."}, "notes": ["Charges from +1 to −1 were calculated, in a supercell of 48 atoms whose images lie 12.2 Å apart. There, at one mean-value k-point, away from Γ, VASP relaxed eleven defect structures with PBEsol, and then, with r²SCAN, the best at each charge that the defect held. A relaxation stops, often at its first step in the second functional, once it is predicted to gain under 4 meV more in the first or 8 meV in the second, and that gain is counted. One that runs out of steps may have up to 50 meV left. The size correction (after Kumagai and Oba) uses a static permittivity of 23 to 26 by axis.", "Only the nearest neighbours are listed, so longer bonds may be left out."], "structure": {"cell": {"a": 8.098, "b": 4.933, "c": 9.097}, "sites": [["Sr", "4c", 0.0222, 0.25, 0.1794], ["Ca", "4c", 0.1475, 0.25, 0.5744], ["Si", "4c", 0.2681, 0.25, 0.895]], "relaxed_in": "r²SCAN", "starting_structure": "a measured one from the Crystallography Open Database"}, "values": {"host_band_gap_eV": 0.86, "stable_charges": [1, 0], "transition_levels": [{"charges": "+1/0", "above_valence_band_eV": 0.72, "below_conduction_band_eV": 0.14}]}, "ground_state": {"method": "r²SCAN", "program": "our DFT code", "energy_above_hull_meV_per_atom": 0, "magnetic_order": "none"}, "notes_on_the_results": {"notes": ["VASP then ran HSE06 on two of the defect's structures and on the perfect cell, with the atoms held. Those are the states that were stable in r²SCAN or might become so, and the hybrid hasn't tested any other charge. The valence-band top is the perfect cell's highest level, moved by r²SCAN's step from its k-point to the true top, and the gap of 0.9 eV is HSE06's by our DFT code.", "As the Fermi level rises through the gap, the defect's charge goes from +1 to 0. (+1/0) lies 0.72 eV above the valence-band top and 0.14 eV below the conduction-band bottom. No negative state was found to be stable in the gap.", "Counting from the valence-band top, the study from r²SCAN's energies, in the same gap, has (+1/0) at 0.68 eV.", "At a charge of +1, it has 3 Ca at 2.32 to 2.38 Å and 2 Sr at 2.55 to 2.60 Å, where Si had 4 Ca at 3.04 to 3.09 Å and 5 Sr at 3.26 to 3.58 Å (of which 4 Sr are now 4.62 to 4.78 Å away and 1 Ca is now 4.89 Å away), and lies 1.7 Å off the site. At a charge of 0, with one unpaired electron and 36% of the atoms' spin on one N, it has 3 Ca at 2.30 to 2.35 Å and 2 Sr at 2.48 to 2.51 Å, where Si had 4 Ca at 3.04 to 3.09 Å and 5 Sr at 3.26 to 3.58 Å (of which 4 Sr are now 4.71 to 4.85 Å away and 1 Ca is now 5.04 Å away), and lies 1.9 Å off the site.", "The remaining notes are on the crystal's structure and ground state.", "At its size, the gap in r²SCAN is typically 20 to 40% too narrow, by our tests, and can be under half the real one."]}, "run_times": {"this_property": ["Our DFT code, r²SCAN single point (12 atoms, 45 k-points): 8 s on 4 vCPUs (AMD EPYC).", "Our DFT code, HSE06 single point with band energies (12 atoms, 54 k-points, bands at 3 k-points): 2.5 min on 16 vCPUs (AMD EPYC).", "Our DFT code, r²SCAN single point with band energies (12 atoms, 54 k-points, bands at 4 k-points): 9 s on 4 vCPUs (AMD EPYC).", "Our DFT code, r²SCAN DFPT Γ-point phonons, permittivity and Born charges with their ground state (12 atoms, 108 k-points, 500-point k-mesh for the density and further k-points of its own for the field's response): 2.3 min on 16 vCPUs (AMD EPYC).", "pydefect, finite-size charge corrections, 11 runs: 2 to 3 s each on 4 vCPUs (AMD EPYC), summing to 27 s.", "Its runs, timed or not, include those on the perfect crystal, and the semilocal search for the defect's structures."]}}